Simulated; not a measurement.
{"formula": "WTe2", "space_group": "Pmn2_1", "property": "formation and cohesive energy", "units": {"formation energy": "eV per atom", "cohesive energy": "eV per atom"}, "notes": ["These energies are for 0 K, without zero-point motion, and without spin–orbit coupling unless their method names it.", "The starting structure is a calculated one from the Materials Project, with 12 atoms in the primitive cell.", "A method without structure_from relaxed the crystal itself. Its time sums all of its runs on this crystal, with any search of magnetic orders. A method with structure_from starts from that ground state, whose runs its time leaves out, and so does one with relaxed_again_from, which then relaxes the crystal by its own method. Runs on elements and free atoms, which many crystals share, are mostly left out too. Machines differ, so like runs' times can differ severalfold. K-points are counted before symmetry."], "caution": "Some of these results are doubtful; see the notes after them.", "calculated": {"the local density approximation": [{"method": "LDA", "program": "our DFT code", "notes": ["Its PAW files were made for PBE, and in tests two programs' LDA formation energies typically differed by 0.01 eV per atom, and by 0.02 in oxides."], "values": {"formation energy": -0.11}, "magnetic_order": "none", "vCPU_hours": 1.1, "longest_run": "Our DFT code, LDA single point with band energies (12 atoms, 160 k-points, bands at 461 k-points): 87 s on 16 vCPUs (Intel Xeon)"}], "GGAs": [{"method": "AM05", "program": "VASP 6.6.1", "caution": "Some of these results are doubtful; see the notes after them.", "values": {"formation energy": -0.108}, "magnetic_order": "none"}, {"method": "BLYP", "program": "our DFT code", "caution": "Some of these results are doubtful; see the notes after them.", "values": {"formation energy": -0.065}, "magnetic_order": "none", "vCPU_hours": 1.8, "longest_run": "Our DFT code, BLYP relaxation (12 atoms, 120 k-points, 29 steps): 4.0 min on 16 vCPUs (Intel Xeon)"}, {"method": "PBE", "program": "our DFT code", "values": {"formation energy": -0.096}, "magnetic_order": "none", "vCPU_hours": 1.0, "longest_run": "Our DFT code, PBE single point with band energies (12 atoms, 140 k-points, bands at 421 k-points): 76 s on 16 vCPUs (Intel Xeon)"}, {"method": "PBEsol", "program": "our DFT code", "values": {"formation energy": -0.107}, "magnetic_order": "none", "vCPU_hours": 0.56, "longest_run": "Our DFT code, PBEsol single point with band energies (12 atoms, 160 k-points, bands at 446 k-points): 45 s on 16 vCPUs (AMD EPYC)"}, {"method": "revPBE", "program": "our DFT code", "caution": "Some of these results are doubtful; see the notes after them.", "values": {"formation energy": -0.109}, "magnetic_order": "none", "vCPU_hours": 0.84, "longest_run": "Our DFT code, revPBE relaxation (12 atoms, 120 k-points, 16 steps): 62 s on 16 vCPUs (AMD EPYC)"}, {"method": "RPBE", "program": "our DFT code", "caution": "Some of these results are doubtful; see the notes after them.", "values": {"formation energy": -0.092}, "magnetic_order": "none", "vCPU_hours": 1.0, "longest_run": "Our DFT code, RPBE single point with band energies (12 atoms, 120 k-points, bands at 138 k-points): 56 s on 16 vCPUs (Intel Xeon)"}], "GGAs with dispersion forces": [{"method": "BEEF-vdW", "program": "VASP 6.6.1", "values": {"formation energy": -0.051}, "magnetic_order": "none"}, {"method": "optB86b-vdW", "program": "VASP 6.6.1", "values": {"formation energy": -0.076}, "magnetic_order": "none"}, {"method": "optB88-vdW", "program": "VASP 6.6.1", "values": {"formation energy": -0.07}, "magnetic_order": "none"}, {"method": "PBE+D3", "program": "our DFT code", "values": {"formation energy": -0.079}, "magnetic_order": "none", "vCPU_hours": 0.88, "longest_run": "Our DFT code, PBE+D3 single point with band energies (12 atoms, 160 k-points, bands at 474 k-points): 70 s on 16 vCPUs (Intel Xeon)"}, {"method": "rev-vdW-DF2", "program": "VASP 6.6.1", "values": {"formation energy": -0.075}, "magnetic_order": "none"}, {"method": "revPBE+D3", "program": "our DFT code", "values": {"formation energy": -0.082}, "magnetic_order": "none", "vCPU_hours": 0.77, "longest_run": "Our DFT code, revPBE+D3 single point with band energies (12 atoms, 160 k-points, bands at 495 k-points): 48 s on 16 vCPUs (AMD EPYC)"}, {"method": "rVV10", "program": "VASP 6.6.1", "values": {"formation energy": 0.007}, "magnetic_order": "none"}, {"method": "vdW-DF-cx", "program": "VASP 6.6.1", "values": {"formation energy": -0.083}, "magnetic_order": "none"}, {"method": "vdW-DF2", "program": "VASP 6.6.1", "values": {"formation energy": 0.02}, "magnetic_order": "none"}, {"method": "vdW-DF3-opt2", "program": "VASP 6.6.1", "values": {"formation energy": -0.078}, "magnetic_order": "none"}], "meta-GGAs": [{"method": "LAK", "program": "VASP 6.6.1", "values": {"formation energy": -0.027}, "magnetic_order": "none"}, {"method": "MS2", "program": "VASP 6.6.1", "values": {"formation energy": -0.131}, "magnetic_order": "none"}, {"method": "OFR2", "program": "VASP 6.6.1", "notes": ["In our tests this functional took one or more elements, which it isn't run on, to energies that seem too low by over 0.1 eV per atom. A compound could do the same."], "values": {"formation energy": -0.122}, "magnetic_order": "none"}, {"method": "revTPSS", "program": "VASP 6.6.1", "notes": ["In our tests this functional took one or more elements, which it isn't run on, to energies that seem too low by over 0.1 eV per atom. A compound could do the same."], "values": {"formation energy": -0.118}, "magnetic_order": "none"}, {"method": "r²SCAN", "program": "our DFT code", "values": {"formation energy": -0.12, "cohesive energy": 4.29}, "magnetic_order": "none", "vCPU_hours": 1.1, "longest_run": "Our DFT code, r²SCAN single point with band energies (12 atoms, 140 k-points, bands at 423 k-points): 81 s on 16 vCPUs (Intel Xeon)"}, {"method": "r²SCAN+D3", "program": "our DFT code", "values": {"formation energy": -0.114}, "magnetic_order": "none", "vCPU_hours": 1.0, "longest_run": "Our DFT code, r²SCAN+D3 relaxation (12 atoms, 120 k-points, 10 steps): 79 s on 16 vCPUs (Intel Xeon)"}, {"method": "r²SCAN+D4", "program": "our DFT code", "values": {"formation energy": -0.118}, "magnetic_order": "none", "vCPU_hours": 0.93, "longest_run": "Our DFT code, r²SCAN+D4 relaxation (12 atoms, 140 k-points, 9 steps): 4.5 min on 4 vCPUs (Intel Xeon Platinum 8259CL)"}, {"method": "r²SCAN+rVV10", "program": "our DFT code", "values": {"formation energy": -0.115, "cohesive energy": 4.58}, "magnetic_order": "none", "vCPU_hours": 0.77, "longest_run": "Our DFT code, r²SCAN+rVV10 single point (12 atoms, 30 k-points, spin-polarised): 60 s on 4 vCPUs (Intel Xeon)"}, {"method": "r²SCAN-L", "program": "VASP 6.6.1", "notes": ["In our tests this functional took one or more elements, which it isn't run on, to energies that seem too low by over 0.1 eV per atom. A compound could do the same."], "values": {"formation energy": -0.118}, "magnetic_order": "none"}, {"method": "SCAN", "program": "VASP 6.6.1", "values": {"formation energy": -0.074}, "magnetic_order": "none"}, {"method": "r²SCAN+rVV10, corrected for spin–orbit coupling", "program": "our DFT code", "structure_from": "r²SCAN+rVV10", "spin_orbit_shift_from": {"formation energy": "r²SCAN+rVV10+SOC in our DFT code"}, "values": {"formation energy": -0.097}, "vCPU_hours": 0.86, "longest_run": "Our DFT code, r²SCAN+rVV10+SOC single point with density of states (12 atoms, 72 k-points, 576-point k-mesh for the density of states): 2.8 min on 16 vCPUs (AMD EPYC)"}, {"method": "r²SCAN, corrected for spin–orbit coupling", "program": "our DFT code", "structure_from": "r²SCAN", "spin_orbit_shift_from": {"formation energy": "r²SCAN+SOC in our DFT code"}, "values": {"formation energy": -0.102}, "vCPU_hours": 0.83, "longest_run": "Our DFT code, r²SCAN+SOC single point with density of states (12 atoms, 64 k-points, 512-point k-mesh for the density of states): 2.7 min on 16 vCPUs (AMD EPYC)"}], "hybrid functionals": [{"method": "B3LYP", "program": "our DFT code", "caution": "Some of these results are doubtful; see the notes after them.", "values": {"formation energy": -0.102}, "magnetic_order": "none", "vCPU_hours": 14, "longest_run": "Our DFT code, B3LYP single point (12 atoms, 32 k-points, spin-polarised): 17 min on 16 vCPUs (Intel Xeon)"}, {"method": "HSE06", "program": "our DFT code", "values": {"formation energy": -0.162}, "magnetic_order": "none", "vCPU_hours": 11, "longest_run": "Our DFT code, HSE06 relaxation (12 atoms, 32 k-points, 9 steps): 19 min on 16 vCPUs (Intel Xeon)"}, {"method": "HSE06+D3", "program": "our DFT code", "values": {"formation energy": -0.138}, "magnetic_order": "none", "vCPU_hours": 11, "longest_run": "Our DFT code, HSE06+D3 relaxation (12 atoms, 40 k-points, 11 steps): 16 min on 16 vCPUs (AMD EPYC)"}, {"method": "HSEsol", "program": "our DFT code", "values": {"formation energy": -0.173}, "magnetic_order": "none", "vCPU_hours": 8.3, "longest_run": "Our DFT code, HSEsol relaxation (12 atoms, 32 k-points, 8 steps): 12 min on 16 vCPUs (AMD EPYC)"}, {"method": "PBE0", "program": "our DFT code", "values": {"formation energy": -0.167}, "magnetic_order": "none", "vCPU_hours": 9.4, "longest_run": "Our DFT code, PBE0 single point (12 atoms, 32 k-points, spin-polarised): 6.2 min on 16 vCPUs (AMD EPYC)"}, {"method": "r²SCAN0", "program": "our DFT code", "values": {"formation energy": -0.157}, "magnetic_order": "none", "vCPU_hours": 14, "longest_run": "Our DFT code, r²SCAN0 relaxation (12 atoms, 32 k-points, spin-polarised, 7 steps): 12 min on 16 vCPUs (Intel Xeon)"}, {"method": "r²SCANh", "program": "our DFT code", "values": {"formation energy": -0.138}, "magnetic_order": "none", "vCPU_hours": 7.3, "longest_run": "Our DFT code, r²SCANh single point (12 atoms, 32 k-points, spin-polarised): 6.4 min on 16 vCPUs (AMD EPYC)"}, {"method": "HSE06, corrected for spin–orbit coupling", "program": "our DFT code", "structure_from": "HSE06", "spin_orbit_shift_from": {"formation energy": "r²SCAN+SOC in our DFT code"}, "values": {"formation energy": -0.142}, "vCPU_hours": 1.0, "longest_run": "Our DFT code, r²SCAN+SOC single point with density of states (12 atoms, 72 k-points, 576-point k-mesh for the density of states): 2.2 min on 16 vCPUs (Intel Xeon)"}]}, "without_a_value": [{"methods": ["PBE+U in our DFT code"], "why": "It ran, and gave no value of this that we count."}], "notes_on_the_results": {"notes_on_several_methods": [{"methods": ["AM05", "BLYP", "revPBE", "RPBE", "B3LYP"], "note": "Its relaxation moved far from the starting structure, so its bonding may differ from the real crystal's."}, {"methods": ["AM05", "BLYP", "revPBE", "RPBE", "B3LYP"], "note": "Its layers, chains or molecules are all but unbound in this functional, so its volume probably depends on where the relaxation stopped."}, {"methods": ["PBE", "OFR2", "SCAN", "PBE0"], "note": "Its relaxed structure has space group Pnma."}, {"methods": ["vdW-DF2", "r²SCAN", "r²SCAN, corrected for spin–orbit coupling", "HSE06", "HSEsol", "r²SCAN0", "r²SCANh", "HSE06, corrected for spin–orbit coupling"], "note": "Its relaxed structure has space group Pnma, to within 0.1 Å."}]}}